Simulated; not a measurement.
{"formula": "RhPSe", "space_group": "P2_13", "property": "Seebeck coefficient against doping and temperature", "of": {"carriers": "holes"}, "method": {"name": "Boltzmann equation at a constant relaxation time, on HSE06's bands with spin–orbit coupling, as our own script fitted them to its levels and r²SCAN's", "program": "The DFT code and BoltzTraP2 26.3.1"}, "notes": ["BoltzTraP2 interpolated the bands from 335 k-points that symmetry leaves distinct, and misses further points near the edges by about 2 meV.", "Each mass is that of one parabolic band with as many holes and the same conductivity or Seebeck coefficient.", "While one sign of carrier conducts, the coefficient depends on how the relaxation time changes with energy, and not on its length. The second set of values has scattering in proportion to the density of states, which in doped crystals missed measurements by more, nearly always falling short, and sometimes had the wrong sign.", "The highest power factor is sought among the dopings of 10¹⁷ to 10²¹ per cm³ that give the coefficient the carriers' own sign, and leave the Fermi level within 0.5 eV of the gap.", "Doping only moves the Fermi level in the static crystal's bands, which is crude at 10²¹ per cm³. Phonon drag and polarons are left out, and whether the crystal can be so doped or so heated isn't calculated.", "The remaining notes are on the crystal's structure and ground state.", "A real form can lie above another if it is made at high pressure or temperature. DFT can also misrank two forms, as r²SCAN puts rutile above anatase, and hcp Co above bcc.", "The gap in r²SCAN is typically 20 to 30% too narrow, by our tests."], "caution": "Some of these results are doubtful; see the notes after them.", "values": {"net_doping_per_cm3": [1e+18, 1e+19, 1e+20, 1e+21], "seebeck_coefficient_microvolt_per_K": {"300 K": [556, 360, 183, 50], "600 K": [658, 460, 267, 102], "900 K": [715, 517, 321, 143]}, "seebeck_coefficient_with_scattering_by_density_of_states_microvolt_per_K": {"300 K": [468, 274, 115, 17], "600 K": [582, 385, 198, 47], "900 K": [642, 444, 250, 79]}, "conductivity_over_relaxation_time_1e18_per_ohm_m_s": {"300 K": [0.08, 0.79, 7.7, 61], "600 K": [0.07, 0.7, 6.8, 56], "900 K": [0.059, 0.59, 5.8, 50]}, "undoped_seebeck_coefficient_microvolt_per_K": {"900 K": 604}, "undoped_seebeck_coefficient_with_scattering_by_density_of_states_microvolt_per_K": {"900 K": 918}, "undoped_conductivity_over_relaxation_time_1e18_per_ohm_m_s": {"900 K": 0.00055}, "undoped_carriers_of_each_sign_per_cm3": {"900 K": 7200000000000000.0}, "fermi_level_below_the_valence_band_top_eV": {"300 K": [-0.1, -0.03, 0.04, 0.19], "600 K": [-0.26, -0.14, -0.01, 0.17], "900 K": [-0.45, -0.27, -0.09, 0.14]}, "conductivity_mass_in_electron_masses": {"300 K": [0.35, 0.36, 0.37, 0.46], "600 K": [0.4, 0.41, 0.41, 0.51], "900 K": [0.47, 0.47, 0.48, 0.57]}, "seebeck_mass_in_electron_masses": {"300 K": [1.6, 1.6, 1.8, 1.7], "600 K": [1.8, 1.8, 1.8, 1.9], "900 K": [1.9, 1.9, 1.9, 1.9]}, "highest_power_factor_over_relaxation_time_1e10_W_per_m_K2_s": {"300 K": 29, "600 K": 66, "900 K": 100}, "doping_at_that_power_factor_per_cm3": {"300 K": 2e+20, "600 K": 4e+20, "900 K": 8e+20}, "seebeck_coefficient_at_that_power_factor_microvolt_per_K": {"300 K": 131, "600 K": 156, "900 K": 162}, "gap_of_these_bands_eV": 1.79}, "structure": {"cell": {"a": 5.826}, "sites": [["Rh", "4a", 0.0138, 0.0138, 0.0138], ["P", "4a", 0.6135, 0.6135, 0.6135], ["Se", "4a", 0.3847, 0.3847, 0.3847]], "relaxed_in": "r²SCAN", "starting_structure": "a calculated one from the Materials Project"}, "ground_state": {"method": "r²SCAN", "program": "dft", "energy_above_hull_meV_per_atom": 20, "magnetic_order": "none"}, "notes_on_the_results": {"notes": ["The bands are r²SCAN's, corrected by a fit to HSE06's own levels at 34 k-points. Near the edges the fit misses a point that is left out of it by about 5 meV, on average.", "The bands have a gap of 1.79 eV, against a gap of 1.34 eV in r²SCAN with spin–orbit coupling.", "Within 0.3 eV of their top, the valence bands have maxima at a point near k = (0.4, 0, 0.38) (12 valleys, with one spin) and at a point near k = (0.4, 0, 0.38) (12 valleys, with one spin, 0.04 eV lower). Here k is in the reciprocal axes of the conventional cell. Valleys with a barrier of under 15 meV between them count as one. Where the coupling parts the spins, a valley that is named for a point may lie beside it.", "The undoped values hang on the gap, and the coefficient above all on the assumption that electrons and holes have the same relaxation time. At 900 K they hold only for a perfect crystal, since a real one's defects can outnumber so few carriers. At 900 K the coefficient can be tens of μV/K off, since the sums count no state over 18 kT from the Fermi level. At 300 and 600 K the gap is too wide for the sums to give them.", "The remaining notes are on the crystal's structure and ground state.", "The crystal lies 20 meV per atom above another structure of this formula, one from Alexandria in space group Pca2_1."], "on_the_method": {"known_error": "In our only tests with gaps over 1 eV in r²SCAN, on three oxides and TiCoSb, whose gaps reach 2.2 eV, it fell short of all 14 measured coefficients, typically by a third."}}, "run_times": {"this_property": ["r²SCAN+SOC single point with band energies, 7 runs (12 atoms, 54 k-points): from 14 s (bands at 13 k-points) to 49 s (bands at 83 k-points) on 16 vCPUs (AMD EPYC), summing to 4.2 min.", "r²SCAN+SOC single point with band energies, 2 runs (12 atoms, 54 k-points): 28 s (bands at 4 k-points) and 32 s (bands at 8 k-points) on 4 vCPUs (AMD EPYC).", "Gaussian-process model of a hybrid's correction to the bands, 3 runs: 3 to 5 s each on 4 vCPUs, summing to 13 s.", "HSE06+SOC single point with band energies, 3 runs (12 atoms, 3×3×3 k-mesh, light settings): from 3.0 min to 4.5 min (both of those: bands at 9 k-points) on 16 vCPUs (AMD EPYC), summing to 12 min.", "BoltzTraP2, band interpolation and Boltzmann transport (12 atoms, 20 bands, 335 irreducible k-points): 16 s on 4 vCPUs (AMD EPYC).", "BoltzTraP2, band interpolation and search for valleys (12 atoms, 20 bands, 335 irreducible k-points): 14 s on 4 vCPUs (AMD EPYC).", "Together these used 4.4 vCPU-hours."]}}